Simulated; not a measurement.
{"formula": "BaSrAuN", "space_group": "Cmcm", "property": "Bader charges", "method": {"name": "r²SCAN+rVV10, with Bader's analysis of the density", "program": "our DFT code", "known_error": "In our tests on over 100 crystals, our DFT code's and VASP's mean charges of an element differed by 0.01 e in the median, and by about 0.3 e at most, in perchlorates, where our DFT code's match a calculation with all the electrons."}, "notes": ["A Bader charge is not an oxidation state: in a salt it's usually smaller, and in an alloy it also counts how the atoms share the space.", "Our own script averages the atoms' charges, and gives any maximum of the density on a bond between two like atoms of a non-metal or metalloid to those atoms.", "The values leave out spin–orbit coupling.", "The remaining notes are on the crystal's structure and ground state.", "The ground state's two gaps alone don't show whether spin–orbit coupling has inverted the bands."], "caution": "The crystal's structure or ground state is in some doubt; see the notes after the results.", "values": {"mean_charges_e": {"Ba": 1.3, "Sr": 1.37, "Au": -0.81, "N": -1.86}, "mean_basin_volumes_Å3": {"Ba": 26.2, "Sr": 19.8, "Au": 33.4, "N": 20.4}}, "structure": {"cell": {"a": 3.85, "b": 19.541, "c": 5.303}, "sites": [["Ba", "4c", 0, 0.1005, 0.25], ["Sr", "4c", 0, 0.2846, 0.25], ["Au", "4c", 0, 0.457, 0.25], ["N", "4c", 0, 0.6966, 0.25]], "relaxed_in": "r²SCAN+rVV10", "starting_structure": "a calculated one, made by putting other elements into a structure from the Materials Project or the Crystallography Open Database and relaxing it with the learned potential PET-OMat"}, "ground_state": {"method": "r²SCAN+rVV10", "program": "our DFT code", "energy_above_hull_meV_per_atom": 0, "magnetic_order": "none"}, "notes_on_the_results": {"notes": ["The remaining notes are on the crystal's structure and ground state.", "In r²SCAN+rVV10, a gap as narrow as this crystal's is often half the real one, or less."]}, "run_times": {"this_property": ["Our DFT code, r²SCAN+rVV10 single point with Bader charges (8 atoms, 200 k-points): 22 s on 4 vCPUs (AMD EPYC)."]}}